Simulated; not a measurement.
{"formula": "Ba2SrAs2", "space_group": "P2_1/c", "property": "Bader charges", "method": {"name": "r²SCAN+rVV10, with Bader's analysis of the density", "program": "our DFT code", "known_error": "In our tests on over 100 crystals, our DFT code's and VASP's mean charges of an element differed by 0.01 e in the median, and by about 0.3 e at most, in perchlorates, where our DFT code's match a calculation with all the electrons."}, "notes": ["Sites are numbered by element in the order of the structure's list, and are given only where an element's atoms differ by 0.05 e or more.", "A Bader charge is not an oxidation state: in a salt it's usually smaller, and in an alloy it also counts how the atoms share the space.", "Our own script averages the atoms' charges, and gives any maximum of the density on a bond between two like atoms of a non-metal or metalloid to those atoms.", "The remaining notes are on the crystal's structure and ground state.", "The gap in r²SCAN+rVV10 is typically 20 to 30% too narrow, by our tests."], "caution": "The crystal's structure or ground state is in some doubt; see the notes after the results.", "values": {"mean_charges_e": {"Ba": 1.29, "Sr": 1.33, "As": -1.96}, "charges_of_unlike_sites_e": {"As1": -1.91, "As2": -2.0}, "mean_basin_volumes_Å3": {"Ba": 32.2, "Sr": 21.6, "As": 50.0}}, "structure": {"cell": {"a": 10.569, "b": 8.391, "c": 8.432, "beta": 84.67}, "sites": [["Ba", "4e", 0.0725, 0.2246, 0.4692], ["Ba", "4e", 0.3047, 0.6908, 0.5372], ["Sr", "4e", 0.3799, 0.1133, 0.6658], ["As", "4e", 0.1257, 0.5596, 0.2636], ["As", "4e", 0.372, 0.0625, 0.3067]], "relaxed_in": "r²SCAN+rVV10", "starting_structure": "a calculated one from the Alexandria database"}, "ground_state": {"method": "r²SCAN+rVV10", "program": "our DFT code", "energy_above_hull_meV_per_atom": 38, "magnetic_order": "none"}, "notes_on_the_results": {"notes": ["The remaining notes are on the crystal's structure and ground state.", "The crystal's relaxation moved far from the starting structure."]}, "run_times": {"this_property": ["Our DFT code, r²SCAN+rVV10 single point with Bader charges (20 atoms, 60 k-points): 31 s on 16 vCPUs (AMD EPYC)."]}}